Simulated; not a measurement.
{"formula": "LiCu2O2", "space_group": "Pnma", "property": "a calculation that gave no result", "of": {"calculation": "magnetocrystalline anisotropy", "settings": {"functional": "r2SCAN", "self-consistent": false}}, "method": {"name": "magnetocrystalline anisotropy, for the crystal as relaxed in r²SCAN+U (U = 3 eV on Cu)", "program": "dft"}, "notes": ["The remaining notes are on the crystal's structure and ground state.", "In our tests on ten oxides and oxychlorides of divalent Cu, the gap in r²SCAN with a U missed measured ones by 0.4 eV on average, and was from 1.0 too narrow to 0.4 too wide.", "r²SCAN+U can choose the wrong magnetic order, or give one to a crystal that really has none."], "structure": {"cell": {"a": 5.669, "b": 2.841, "c": 12.443}, "sites": [["Li", "4c", 0.1293, 0.25, 0.0718], ["Cu", "4c", 0.1229, 0.25, 0.4036], ["Cu", "4c", 0.1226, 0.25, 0.7562], ["O", "4c", 0.1161, 0.25, 0.6064], ["O", "4c", 0.1351, 0.25, 0.907]], "relaxed_in": "r²SCAN+U (U = 3 eV on Cu)", "starting_structure": "a calculated one from the Materials Project"}, "ground_state": {"method": "r²SCAN+U", "program": "dft", "energy_above_hull_meV_per_atom": 0, "magnetic_order": "antiferromagnetic"}, "notes_on_the_results": {"notes": ["The anisotropy is not settled, since the spins' response to spin–orbit coupling comes out unstable. An unstable response may be the method's fault, or the calculated collinear order may be no minimum."]}, "run_times": {"this_calculation": ["r²SCAN single point with force-theorem magnetic anisotropy, stopped by an error, 3 runs (40 atoms, 32 k-points, spin-polarised): 74 s to 2.3 min each on 16 vCPUs (AMD EPYC), summing to 5.0 min."]}}